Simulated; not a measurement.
{"formula": "ScNi3Si2", "space_group": "P6/mmm", "property": "optical response and colour of a metal", "method": {"name": "r²SCAN", "program": "dft", "known_error": "In our tests on 21 metals, its reflectance near 633 nm missed the measured one by 4 percentage points in the median, but by 19 to 28 in copper, TiN and AuAl₂, and in an earlier test by 38 in VN."}, "notes": ["The spectrum is that of independent particles, without local fields or spin–orbit coupling. The free electrons' damping isn't calculated, but taken as 0.1 eV. The transitions between bands are smeared by 0.1 eV, and their lifetimes, which would smooth peaks and dips, are left out.", "A reflectance is a flat surface's at normal incidence, and the colour is that of its mirror reflection in daylight. They and ε are means over polarisations. The film is free-standing and has that mean ε, and the sunlight is AM1.5G. The sphere is far smaller than the wavelength, and a value for a range is a mean over photon energy. The dip is the lowest clear local minimum from 390 to 750 nm, and its place is only rough.", "These are the figures of the magnetic order that is given, and can change much with that order. The plasma energy and colour can be far off if the moments are false.", "The lowest plasmon is taken as the first energy at which ε₁ rises through zero with an ε₂ under 2, or under 5 if that zero is sharp. The strongest peak of energy loss can lie far higher. Over 8 eV ε₁ often grazes zero, so the plasmon can be many eV wide, and another zero could have counted. Its energy hasn't been tested against measurement."], "caution": "The crystal's structure or ground state is in some doubt; see the notes after the results.", "values": {"unscreened_plasma_energy_of_free_electrons_eV": 4.63, "least_unscreened_plasma_energy_over_polarisations_eV": 3.27, "polarisation_of_plasmon_and_onset": "along c", "lowest_plasmon_eV": 18.75, "interband_onset_eV": null, "reflectance_percent": {"450 nm": 43, "550 nm": 43, "633 nm": 44, "650 nm": 45}, "permittivity_at_633_nm": {"ε1": 1.0, "ε2": 13}, "dip_in_reflectance": {"wavelength_nm": 420, "reflectance_percent": 41}, "interband_ε2": {"0.5 eV": 26, "0.75 eV": 30, "1 eV": 30, "1.25 eV": 20, "1.5 eV": 17, "2 eV": 13, "3 eV": 12, "5 eV": 7.8}, "colour_CIELAB": {"L*": 71, "a*": 1, "b*": 0, "C*": 1}, "sunlight_absorbed_by_an_opaque_piece_percent": 47, "daylight_through_a_10_nm_film_percent": 34, "width_of_hyperbolic_range_eV": 0.0, "absorption_of_a_small_sphere_in_water_um2_per_um3": {"400 to 700 nm": 15, "700 to 1350 nm": 6.9}, "mean_interband_ε2_from_800_to_2500_nm": 25}, "structure": {"cell": {"a": 4.962, "c": 3.617}, "sites": [["Sc", "1a", 0, 0, 0], ["Ni", "3g", 0.5, 0, 0.5], ["Si", "2c", "1/3", "2/3", 0]], "relaxed_in": "r²SCAN", "starting_structure": "a calculated one from the Alexandria database"}, "ground_state": {"method": "r²SCAN", "program": "dft", "energy_above_hull_meV_per_atom": 52, "magnetic_order": "ferromagnetic"}, "notes_on_the_results": {"notes": ["The free electrons' plasma energy is 4.63 eV (3.3 across c and 6.6 along c). The plasmon is given for light polarised along c, where the crystal conducts best. That polarisation's ε₁ first rises through zero at 2.91 eV, but with an ε₂ of 13 that is too damped to count as a plasmon. The lowest zero that is sharp, or has little loss, is the plasmon at 18.75 eV.", "Up to 8 eV, the mean ε₂ of the transitions between bands has local peaks of 31 at 0.9 eV and 9.7 at 5.6 eV. For light polarised along c, the ε₂ of the transitions between bands is already over 1 at 0.3 eV, the lowest energy that is looked at, so no onset is given. A clear window, in which it stays under 1 just above the plasmon, is looked for only where the plasmon lies under 5 eV.", "At 633 nm, by axis, ε is 2.4 + 10i across c and −1.6 + 18i along c. Depending on the polarisation, it reflects 39% across c and 54% along c, a contrast of 15 points.", "The absorption of a small sphere of it in water has no strong, clear peak between 0.5 and 5 eV, but rises to 48 μm² per μm³ by 5 eV. The sphere's plasmon needs ε₁ near −3.5 and a small ε₂.", "From 3.43 eV to 4.93 eV, ε₁ is negative for one polarisation and positive for another, and that is the widest of several such stretches. But to count as hyperbolic it has to be larger in size than ε₂ in both, and no such range is 0.05 eV wide. Within that stretch it comes nearest at 4.74 eV, where ε is 2.3 + 8.1i across c and −1.8 + 6.5i along c.", "The remaining notes are on the crystal's structure and ground state.", "Another structure of this formula, one from Alexandria in space group C2/m, lies 46 meV per atom below the crystal.", "DFT often gives a metal weak moments that the real one lacks, so this one's may not be real."]}, "run_times": {"this_property": ["r²SCAN single point with independent-particle optics (6 atoms, 1,400 k-points, 83 bands, k·p interpolation between the k-points, spin-polarised): 67 s on 4 vCPUs (AMD EPYC)."]}}